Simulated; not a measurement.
{"formula": "NdIrH6", "space_group": "R-3m", "property": "effective masses", "method": {"name": "r²SCAN without spin–orbit coupling or phonons, as the bare bands' conductivity masses, averaged over each edge's carriers at 300 K", "program": "Our DFT code and BoltzTraP2 26.3.1", "known_error": "We have no test on the edges of a gap that may lie between d levels, whose masses depend strongly on the functional."}, "notes": ["A carrier's mass is the harmonic mean over directions.", "The distance to the next band is the least at one k-point, among the states within 0.1 eV of the edge.", "Spin–orbit coupling on its heavy atoms can change the masses markedly.", "Real 4f levels, which are left out, can lie within the gap, and then take the place of a band edge.", "Spin–orbit coupling splits a degenerate valence top, and can make the holes' density-of-states mass lighter.", "Coordinates of k are in the reciprocal axes of the conventional cell.", "The remaining notes are on the crystal's structure and ground state.", "Nd is calculated as trivalent, with its 4f electrons held in the core, so their moment and levels are left out. Its PAW file is pslibrary's, regenerated with an added f projector that was set by agreement with VASP.", "The gap in r²SCAN is usually too narrow, but the 4f levels that are left out, above all Pr's and Tb's, can really lie inside a wide gap, and make the real one narrower still.", "With spin–orbit coupling a gap in r²SCAN is usually too narrow, so it needn't be nearer the real one than the gap without.", "The ground state's values with spin–orbit coupling are our DFT code's without it, plus the changes that VASP finds in r²SCAN, since our DFT code can't add it with our PAW files that hold 4f electrons in the core."], "caution": "Some of these results are doubtful; see the notes after them.", "structure": {"cell": {"a": 4.585, "c": 11.847}, "sites": [["Nd", "3a", 0, 0, 0], ["Ir", "3b", 0, 0, 0.5], ["H", "18h", 0.1596, 0.8404, 0.2431]], "relaxed_in": "r²SCAN", "starting_structure": "a calculated one from the Alexandria database"}, "values": {"electron_mass_mₑ": 0.68, "electron_masses_by_direction_mₑ": {"in the ab plane": 0.62, "along c": 0.85}, "electron_density_of_states_mass_mₑ": 4.0, "effective_density_of_conduction_states_at_300_K_per_cm3": 2e+20, "conduction_bottom_at": "near k = (0, 0.35, 0.52)", "distance_to_the_next_conduction_band_eV": 1.21, "hole_mass_mₑ": 0.43, "hole_masses_by_direction_mₑ": {"in the ab plane": 0.45, "along c": 0.38}, "hole_density_of_states_mass_mₑ": 0.81, "effective_density_of_valence_states_at_300_K_per_cm3": 1.8e+19, "valence_top_at": "Γ", "distance_to_the_next_valence_band_eV": 0.0}, "ground_state": {"method": "r²SCAN", "program": "our DFT code", "energy_above_hull_meV_per_atom": 0, "magnetic_order_without_4f_moments": "none"}, "notes_on_the_results": {"notes": ["Two bands meet at the valence top, to within 5 meV.", "HSE06 puts the conduction bottom at zone-boundary point k = (0, 0.5, 1), so the electrons' masses may differ from these.", "The remaining notes are on the crystal's structure and ground state.", "The ground state's band edges weren't searched for again with spin–orbit coupling, so its gap with that may be too wide."]}, "run_times": {"this_property": ["Our DFT code, r²SCAN single point with band energies, 7 runs (8 atoms, 5×5×5 k-mesh): from 6 s (bands at 19 k-points) to 13 s (bands at 320 k-points) on 4 vCPUs (Intel Xeon), summing to 64 s.", "BoltzTraP2, band interpolation and Boltzmann transport (8 atoms, 3 bands, 562 irreducible k-points): 29 s on 4 vCPUs (AMD EPYC).", "Together these used 6.2 vCPU-minutes."]}}